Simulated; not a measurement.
{"formula": "CsK2Au3Bi2", "space_group": "R-3m", "property": "Bader charges", "method": {"name": "r²SCAN+rVV10, with Bader's analysis of the density", "program": "our DFT code", "known_error": "In our tests on over 100 crystals, our DFT code's and VASP's mean charges of an element differed by 0.01 e in the median, and by about 0.3 e at most, in perchlorates, where our DFT code's match a calculation with all the electrons."}, "notes": ["A Bader charge is not an oxidation state: in a salt it's usually smaller, and in an alloy it also counts how the atoms share the space.", "Our own script averages the atoms' charges, and gives any maximum of the density on a bond between two like atoms of a non-metal or metalloid to those atoms.", "The values leave out spin–orbit coupling.", "The remaining notes are on the crystal's structure and ground state.", "The ground state's two gaps alone don't show whether spin–orbit coupling has inverted the bands.", "Without spin–orbit coupling, the gap in r²SCAN+rVV10 of a compound of Pb, Bi or Po can be far wider than the real one, as it is in PbTe and Bi₂Te₃.", "With spin–orbit coupling a gap in r²SCAN+rVV10 is usually too narrow, unless the bands are inverted, so it needn't be nearer the real one than the gap without."], "structure": {"cell": {"a": 6.317, "c": 22.154}, "sites": [["Cs", "3a", 0, 0, 0], ["K", "6c", 0, 0, 0.4233], ["Au", "9d", 0.5, 0, 0.5], ["Bi", "6c", 0, 0, 0.26]], "relaxed_in": "r²SCAN+rVV10", "starting_structure": "a calculated one from the Open Quantum Materials Database"}, "values": {"mean_charges_e": {"Cs": 0.71, "K": 0.77, "Au": -0.51, "Bi": -0.37}, "mean_basin_volumes_Å3": {"Cs": 38.9, "K": 21.6, "Au": 29.8, "Bi": 41.9}}, "ground_state": {"method": "r²SCAN+rVV10", "program": "our DFT code", "energy_above_hull_meV_per_atom": 0, "magnetic_order": "none"}, "run_times": {"this_property": ["Our DFT code, r²SCAN+rVV10 single point with Bader charges (8 atoms, 196 k-points): 24 s on 4 vCPUs (Intel Xeon)."]}}